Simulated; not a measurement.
{"formula": "MgFe2I8", "space_group": "C2/m", "property": "refractive index and optical absorption", "method": {"name": "r²SCAN+U+rVV10 by independent particles, moved to HSE06's gap, without excitons, local fields, phonons or spin–orbit coupling", "program": "dft", "known_error": "We have no test on magnets, and in our tests on 54 other crystals with direct gaps over 1.2 eV, it missed the refractive index measured below the gap by 3% on average."}, "notes": ["In a magnet one shift for all transitions is crude, and those within an ion's own shell, which colour many such crystals, are missing. Local fields would lower the index and the absorption most for light polarised perpendicular to its chains. If p, d or f levels of I form a band edge, spin–orbit coupling mixes them, which can brighten a weak or forbidden transition, though not one that parity forbids, and can shrink the spread between polarisations.", "The onsets share the error of HSE06's gap. In our tests on 44 magnetic insulators of 3d metals, HSE06 missed the measured gap, mostly an edge of absorption, by 0.7 eV on average, and was usually too wide.", "The remaining notes are on the crystal's structure and ground state.", "In our tests on five chlorides and bromides, the gap in r²SCAN with a U was up to 1.5 eV too narrow.", "With spin–orbit coupling a gap in r²SCAN+U+rVV10 is usually too narrow, so it needn't be nearer the real one than the gap without.", "r²SCAN+U+rVV10 can choose the wrong magnetic order, or give one to a crystal that really has none."], "caution": "Some of these results are doubtful; see the notes after them.", "values": {"refractive_index_at_long_wavelengths": 2.24, "electronic_permittivity": 5.0, "refractive_index_at_589_nm": 2.78, "refractive_index_at_589_nm_by_polarisation": {"along b": 2.46, "at 30° from c": 2.76, "at 32° from a": 3.08}, "birefringence_at_long_wavelengths": 0.182, "birefringence_at_589_nm": 0.617, "abbe_number": null, "onset_of_direct_absorption_at_1_per_μm_eV": 2.15, "onset_above_band_gap_eV": 0.02, "onset_of_direct_absorption_at_10_per_μm_eV": 2.26, "direct_absorption_at_589_nm_per_μm": 0, "efficiency_of_an_ideal_solar_cell_0.5_μm_thick_by_direct_absorption_percent": 19.5}, "structure": {"cell": {"a": 14.501, "b": 8.532, "c": 6.843, "beta": 92.29}, "sites": [["Mg", "2a", 0, 0, 0], ["Fe", "4i", 0.1732, 0, 0.6233], ["I", "4i", 0.1728, 0, 0.2477], ["I", "4i", 0.3389, 0, 0.7412], ["I", "8j", 0.0835, 0.2371, 0.7585]], "relaxed_in": "r²SCAN+U+rVV10 (U = 2.5 eV on Fe)", "starting_structure": "a calculated one from the Alexandria database"}, "ground_state": {"method": "r²SCAN+U+rVV10", "program": "dft", "energy_above_hull_meV_per_atom": 84, "magnetic_order": "antiferromagnetic"}, "notes_on_the_results": {"notes": ["Every transition is moved up by 0.70 eV, which makes the least direct gap 2.13 eV, as in HSE06. That is also its band gap.", "The transition across r²SCAN+U+rVV10's least direct gap is weak: its Kane energy 2|p|²/m is 0.19 eV, as a mean over polarisations. The first transition at that point whose mean Kane energy is 1 eV or more lies 2.19 eV higher.", "Some polarisation reaches 1 per μm at 2.13 eV, and at 2.23 eV all of them do, a spread of 0.10 eV. The first polarisation lies at 44° from c and the last along b, 90° apart.", "Up to 9 eV, the mean ε₂, smoothed by 0.1 eV, has peaks of 5.8 at 2.7 eV, 2.3 at 6.0 eV and 7.3 at 8.2 eV.", "The mean index rises by 0.5095 from 656 to 486 nm, for an Abbe number of 3.5, which doesn't count, since the crystal absorbs at or near those wavelengths.", "Sunlight (AM1.5G) offers 11.9 mA/cm² above the band gap of 2.13 eV, of which a film 500 nm thick on a mirror, with no reflection at its front, absorbs 11.6. With only the radiative loss of a perfect absorber with that gap, a film's efficiency would be 19.5%.", "Spin–orbit coupling, which is left out, narrows the band gap by an estimated 0.14 eV, and may move the onsets by as much. The absorption at 589 nm could then be much stronger.", "The remaining notes are on the crystal's structure and ground state.", "The crystal's relaxation moved far from the starting structure.", "The ground state's band edges weren't searched for again with spin–orbit coupling, so its gap with that may be too wide."]}, "run_times": {"this_property": ["HSE06 single point with band energies (22 atoms, 12 k-points, bands at 8 k-points, spin-polarised): 62 s on 32 vCPUs (AMD EPYC).", "r²SCAN+U+rVV10 single point with independent-particle optics (22 atoms, 48 k-points, 24-point k-mesh for the optics, 340 bands, k·p interpolation between the k-points, spin-polarised): 2.5 min on 16 vCPUs (AMD EPYC).", "r²SCAN+U+rVV10 single point with independent-particle optics (22 atoms, 48 k-points, 1 k-point for the optics, 58 empty bands, spin-polarised): 83 s on 16 vCPUs (AMD EPYC).", "Together these used 96 vCPU-minutes."]}}